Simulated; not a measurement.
{"formula": "Ba4IrBr4", "space_group": "C2/m", "property": "Bader charges", "method": {"name": "r²SCAN+rVV10, with Bader's analysis of the density", "program": "our DFT code", "known_error": "In our tests on over 100 crystals, our DFT code's and VASP's mean charges of an element differed by 0.01 e in the median, and by about 0.3 e at most, in perchlorates, where our DFT code's match a calculation with all the electrons."}, "notes": ["A Bader charge is not an oxidation state: in a salt it's usually smaller, and in an alloy it also counts how the atoms share the space.", "Our own script averages the atoms' charges, and gives any maximum of the density on a bond between two like atoms of a non-metal or metalloid to those atoms.", "Electrons between the atoms, as in an electride, count as an atom's unless the density has a maximum there.", "The values leave out spin–orbit coupling."], "caution": "The crystal's structure or ground state is in some doubt; see the notes after the results.", "structure": {"cell": {"a": 16.222, "b": 4.721, "c": 9.038, "beta": 111.29}, "sites": [["Ba", "4i", 0.1597, 0, 0.2723], ["Ba", "4i", 0.4229, 0, 0.1569], ["Ir", "2a", 0, 0, 0], ["Br", "4i", 0.2347, 0, 0.8293], ["Br", "4i", 0.3872, 0, 0.5227]], "relaxed_in": "r²SCAN+rVV10", "starting_structure": "a calculated one from the Alexandria database"}, "values": {"mean_charges_e": {"Ba": 1.32, "Ir": -1.99, "Br": -0.82}, "mean_basin_volumes_Å3": {"Ba": 29.4, "Ir": 44.2, "Br": 39.4}}, "ground_state": {"method": "r²SCAN+rVV10", "program": "our DFT code", "energy_above_hull_meV_per_atom": 22, "magnetic_order": "none"}, "notes_on_the_results": {"notes": ["The remaining notes are on the crystal's structure and ground state.", "The crystal's relaxation moved far from the starting structure."]}, "run_times": {"this_property": ["Our DFT code, r²SCAN+rVV10 single point with Bader charges (9 atoms, 288 k-points): 22 s on 16 vCPUs (Intel Xeon)."]}}